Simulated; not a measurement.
{"formula": "Ba2YInTe5", "space_group": "Cmc2_1", "property": "relaxed structure and ground state", "method": {"name": "HSEsol", "program": "dft", "in_general": "The crystal is relaxed with density functional theory in a plane-wave PAW code, using HSEsol, a hybrid of PBEsol with a quarter of exact exchange at short range, with spin. DFT starts from a learned potential's guess (PET-MAD or PET-OMat) where that lies near the starting structure, and from the starting structure too where the guess goes far. A few collinear magnetic orders are tried wherever a moment survives, and the relaxation keeps the starting symmetry unless such an order lowers it. All this is at 0 K, for perfectly ordered crystals, without zero-point energy, spin–orbit coupling, a Hubbard U or long-range dispersion forces. Here r²SCAN relaxes each crystal first and searches its magnetic orders. HSEsol then relaxes it again on a coarser k-mesh, and its energy is corrected to the usual mesh by the change that r²SCAN shows between the two. In HSE06, where we tested it, that leaves an error of about 2 meV per atom in an insulator, and up to 20 in a metal. Where both functionals give a crystal no moments and a gap of over 0.15 eV, and r²SCAN shows that the coarser mesh displaces its structure, that is corrected in the same way.", "caveats": ["Spin–orbit coupling, which is left out, may narrow this gap. In our tests on 257 tellurides, pooled over methods from PBE and r²SCAN to hybrids and G₀W₀, it took 0.2 eV off the gap in the median, and up to 0.6.", "HSEsol keeps HSE06's screening length, which HSE06's authors chose partly by its agreement with 13 solids' measured band gaps, and this crystal may have been among them."]}, "values": {"volume_Å3_per_atom": 35.33, "density_g_per_cm3": 5.83, "formation_energy_eV_per_atom": -1.534, "band_gap_eV": 1.38, "least_direct_gap_eV": 1.38, "magnetic_order": "none"}, "structure": {"cell": {"a": 4.507, "b": 20.065, "c": 14.066}, "sites": [["Ba", "4a", 0, 0.1191, 0], ["Ba", "4a", 0, 0.1305, 0.3663], ["Y", "4a", 0, 0.2086, 0.6638], ["In", "4a", 0, 0.4437, 0.2471], ["Te", "4a", 0, 0.0492, 0.6296], ["Te", "4a", 0, 0.2916, 0.0203], ["Te", "4a", 0, 0.3098, 0.3169], ["Te", "4a", 0, 0.3564, 0.681], ["Te", "4a", 0, 0.4958, 0.9195]], "relaxed_in": "HSEsol", "starting_structure": "a measured one from the Crystallography Open Database", "before_relaxation": {"space_group": "Cmc2_1", "cell": {"a": 4.514, "b": 20.087, "c": 14.093}, "sites": [["Ba", "4a", 0, 0.119, 0], ["Ba", "4a", 0, 0.1306, 0.3666], ["Y", "4a", 0, 0.2092, 0.6642], ["In", "4a", 0, 0.4444, 0.2483], ["Te", "4a", 0, 0.0492, 0.6314], ["Te", "4a", 0, 0.292, 0.0205], ["Te", "4a", 0, 0.31, 0.3173], ["Te", "4a", 0, 0.3569, 0.6813], ["Te", "4a", 0, 0.4957, 0.9205]]}}, "measured": ["Measured at 153 K: a = 4.514 Å, b = 20.087 Å and c = 14.093 Å (Yin et al., Inorganic Chemistry, 2012; COD 4330894). The relaxed volume is 0.5% smaller. In the measured cell, the relaxed fractional coordinates put every atom within 0.02 Å of its measured place."], "notes_on_the_results": {"notes": ["Relaxed Ba₂YInTe₅: space group Cmc2_1, 18 atoms in the primitive cell, 35.33 Å³ per atom, 5.83 g/cm³", "Neighbours: Ba1 and Ba2 have 8 Te at 3.44 to 4.05 Å. Y has 6 Te at 2.97 to 3.23 Å [YTe₆ octahedron, angles 84 to 96°]. In has 4 Te (1 at 2.71, 2 at 2.80 and 1 at 2.86 Å) [InTe₄, with angles of 97, 104, 107 and 120°]. Te1 has 2 In at 2.80 Å (107° apart), 1 Y at 3.23 Å and 2 Ba at 3.84 and 4.05 Å. Te2 has 2 Y at 3.03 Å (96° apart) and 3 Ba (1 at 3.47 and 2 at 3.50 Å). Te3 has 1 In at 2.86 Å, 2 Y at 3.14 Å and 3 Ba (1 at 3.66 and 2 at 3.71 Å). Te4 has 1 Y at 2.97 Å and 4 Ba (2 at 3.44 and 2 at 3.46 Å). Te5 has 1 In at 2.71 Å and 4 Ba (2 at 3.47 and 2 at 3.53 Å). The shortest Y–In distance is 3.97 Å.", "Formation energy: −1.534 eV per atom, from bcc Ba (space group Im-3m), hcp Y (space group P6_3/mmc, ferromagnetic in the lowest state that our search found in HSEsol, unlike the real metal), tetragonal In (space group I4/mmm) and trigonal Te (space group P3_121).", "Magnetism: no moments.", "r²SCAN had relaxed the crystal to 37.19 Å³ per atom.", "Band gap (HSEsol): 1.38 eV, direct, at Γ. Spin–orbit coupling, which is left out, may narrow this gap. In our tests on 257 tellurides, pooled over methods from PBE and r²SCAN to hybrids and G₀W₀, it took 0.2 eV off the gap in the median, and up to 0.6. On this structure r²SCAN's gap is 1.12 eV, and direct."]}, "run_times": {"this_calculation": ["r²SCAN single point, 2 runs (18 atoms): 14 s (10 k-points) and 35 s (20 k-points, spin-polarised) on 4 vCPUs (AMD EPYC).", "r²SCAN single point (18 atoms, 80 k-points): 21 s on 16 vCPUs (Intel Xeon).", "r²SCAN relaxation, 2 runs (18 atoms): 37 s (81 k-points, 3 steps) and 61 s (20 k-points, 8 steps) on 16 vCPUs (Intel Xeon).", "HSEsol relaxation (18 atoms, 10 k-points, 7 steps): 6.8 min on 32 vCPUs (AMD EPYC).", "r²SCAN single point with band energies (18 atoms, 20 k-points, bands at 26 k-points): 23 s on 16 vCPUs (Intel Xeon).", "r²SCAN single point with band energies (18 atoms, 20 k-points, bands at 4 k-points): 19 s on 4 vCPUs (AMD EPYC).", "HSEsol single point (18 atoms, 24 k-points): 2.9 min on 32 vCPUs (Intel Xeon).", "Together these used 5.9 vCPU-hours."]}}